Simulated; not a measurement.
{"formula": "Cd2ZnTe2Se", "space_group": "Cmc2_1", "property": "point defect", "of": {"defect": "Mn on Zn's site"}, "method": {"name": "r²SCAN+rVV10 supercell at one k-point, searched from several starting structures in PBEsol, corrected for its size, and set against HSE06's band edges", "program": "VASP 6.6.1, with our DFT code for the band edges and the permittivity, and pydefect 0.10.1 for the correction", "known_error": "Twenty-nine levels of Ti to Cu, nearly all in tetrahedral semiconductors, were 0.2 eV from measured ones on average, but both in gaps of over 3.5 eV were 0.8 too high; formation energies were 0.5 eV off for Schottky and Frenkel pairs, nearly all in halides, and a like calculation of neutral oxygen vacancies was 0.8 eV off."}, "notes": ["Charges from +3 to −3 were calculated, in a supercell of 48 atoms whose images lie 10.4 Å apart. There, at one mean-value k-point, away from Γ, VASP relaxed 38 defect structures with PBEsol, and then, with r²SCAN+rVV10, the best at each charge that the defect held. A relaxation stops, often at its first step in the second functional, once it is predicted to gain under 4 meV more in the first or 8 meV in the second, and that gain is counted. One that runs out of steps may have up to 50 meV left. The size correction (after Kumagai and Oba) uses a static permittivity of 10.0 to 10.5 by axis.", "The remaining notes are on the crystal's structure and ground state.", "The gap in r²SCAN+rVV10 is typically 20 to 30% too narrow, by our tests.", "With spin–orbit coupling a gap in r²SCAN+rVV10 is usually too narrow, so it needn't be nearer the real one than the gap without."], "caution": "Some of these results are doubtful; see the notes after them.", "values": {"host_band_gap_eV": 1.75, "stable_charges": [0], "further_charges_may_be_stable": true, "transition_levels": [], "formation_energy_with_fermi_level_at_valence_band_top_eV": {"+2": 0.69, "+1": 0.29, "0": 0.1}, "formation_energy_with_fermi_level_in_mid_gap_eV": 0.1, "growth_for_these_energies": {"favours_the_defect": "most", "chemical_potentials_from_elements_at_0_K_eV": {"Mn": -0.26, "Zn": -0.06}, "in_equilibrium_with": ["the phases into which the crystal would decompose, in its place", "solid ZnSe from the Materials Project", "solid MnSe from the Materials Project"]}, "unpaired_electrons": {"0": 5}}, "structure": {"cell": {"a": 13.283, "b": 7.594, "c": 7.158}, "sites": [["Cd", "8b", 0.1564, 0.1779, 0], ["Zn", "4a", 0, 0.3558, 0.4768], ["Te", "8b", 0.1562, 0.1794, 0.6063], ["Se", "4a", 0, 0.3562, 0.1321]], "relaxed_in": "r²SCAN+rVV10", "starting_structure": "a calculated one from the Alexandria database"}, "ground_state": {"method": "r²SCAN+rVV10", "program": "our DFT code", "energy_above_hull_meV_per_atom": 30, "magnetic_order": "none"}, "notes_on_the_results": {"notes": ["Aligned by the mean electrostatic potential, HSE06's valence-band top lies 0.24 eV below r²SCAN+rVV10's, and its conduction-band bottom 0.20 eV above r²SCAN+rVV10's, whose gap is 1.31 eV with the supercell's settings. These values leave out spin–orbit coupling, which narrows the ground state's gap by 0.20 eV. Unless it is said below, a deep level stays put while those edges move, so its depth changes by that edge's shift.", "The defect is neutral at every Fermi level, with no level in the gap. No positive state was found to be stable in the gap (though the crossing (+1/0) lies only 0.19 eV inside the valence band).", "At a charge of 0, with five unpaired electrons and 97% of the atoms' spin on one Mn, it has 2 Se at 2.51 Å and 2 Te at 2.73 Å, where Zn had 2 Se at 2.46 Å and 2 Te at 2.64 Å.", "These energies put the crystal 30 meV per atom above its competing phases of other formulas, which is within the functional's error, so it is taken as level with them, which narrows the chemical potentials' range or fixes them.", "Where Mn has a partly filled d or f shell, its levels are less sure, since r²SCAN misplaces such a shell. At a charge of +1 the defect misses being stable only because an empty level with a wide orbital is taken to move with the valence-band top. If that level is really the defect's own, the defect may turn positive in the gap after all.", "With the Fermi level at the valence-band top, the formation energy is 2.85 eV at a charge of −1. By these runs that charge is never stable, and in a larger cell the defect may not keep it.", "Elemental Mn is taken as antiferromagnetic, body-centred cubic δ-Mn. That came out below α-Mn, the real form at room temperature, in the collinear magnetic orders that we calculated.", "At a charge of +2 and +1, where it isn't stable, the last carriers may be the band's own, which only so small a cell holds near the defect. Only the nearest neighbours are listed, so longer bonds may be left out."]}, "run_times": {"this_property": ["Our DFT code, r²SCAN single point, 2 runs (12 atoms): 11 s (36 k-points) and 20 s (120 k-points) on 4 vCPUs (AMD EPYC 9R45).", "Our DFT code, r²SCAN single point with band energies, 3 runs (12 atoms): from 31 s (64 k-points, bands at 4 k-points) to 43 s (36 k-points, bands at 51 k-points) on 4 vCPUs (Intel Xeon), summing to 1.9 min.", "Our DFT code, HSE06 single point (12 atoms, 48 k-points): 3.2 min on 16 vCPUs (AMD EPYC).", "Our DFT code, r²SCAN DFPT Γ-point phonons, permittivity and Born charges with their ground state (12 atoms, 72 k-points, 6×6×6 k-mesh for the density and further k-points of its own for the field's response): 3.8 min on 16 vCPUs (Intel Xeon).", "pydefect, finite-size charge corrections, 42 runs: 2 to 3 s each on 4 vCPUs, summing to 99 s.", "Its runs, timed or not, include those on the perfect crystal, and any on an element, but not those behind its hull of competing phases."]}}